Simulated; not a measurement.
{"formula": "WCr2Al", "space_group": "Fm-3m", "property": "relaxed structure and formation energy", "method": {"name": "r²SCAN", "program": "our DFT code", "known_error": "On magnetic metals in our tests, it missed measured formation enthalpies by 0.08 eV per atom and volumes by 2% on average. Its competing phases and elements may have used any of our builds. Put on one zero, their energies agreed within 0.13 meV per atom in nine of ten, but about one magnetic run in fifty ended in another state."}, "notes": ["A learned potential took the relaxation's first steps, and DFT finished it. No distortion of lower symmetry was looked for, except any that an order of spins or orbitals brings, so the crystal may be unstable against one.", "The values with spin–orbit coupling rest on a further run, with no atom moved and the spins started along c. All the others leave it out. In our tests on six compounds, our DFT code and VASP differed by 0.01 eV per atom on average in the coupling's effect on the formation energy.", "The hull is built from a list of measured and predicted phases of these elements, in the same method. Most of those were relaxed by a learned potential and then loosely by DFT, which in a few left the potential's cell as it was.", "In our tests the cohesive energies of 22 transition metals missed by 0.4 eV per atom on average, and a compound carries its elements' errors in proportion.", "The states at the Fermi level are averaged over about 0.1 eV.", "The formation energy is relative to bcc W, antiferromagnetic bcc Cr and fcc Al.", "Our list of phases has no other structure of this formula, so none was compared.", "r²SCAN puts the magnetic metals Cr, Fe and Co too low in energy beside many of their compounds, so one that has been made can seem unstable, most of all where that element is among its competing phases. In our tests, the formation energies of CoSb, Co₂P, Zr₂Co, HfCo₂, FeGe, FeSi and Cr₃Si lay about 0.1 to 0.2 eV per atom above measured ones, but those of Pt's alloys with Cr or Fe (CrPt₃, FePt, FePt₃ and Fe₃Pt) lay about as far below.", "The magnetic orders were compared without spin–orbit coupling, which is strong on W, and can change which is lowest.", "r²SCAN can give a metal moments that are too large, or that the real one lacks, and can choose the wrong order."], "structure": {"cell": {"a": 6.022}, "sites": [["W", "4a", 0, 0, 0], ["Cr", "8c", 0.25, 0.25, 0.25], ["Al", "4b", 0.5, 0.5, 0.5]], "relaxed_in": "r²SCAN", "before_relaxation": {"source": "a calculated one from the Alexandria database", "space_group": "Fm-3m", "cell": {"a": 6.038}, "sites": [["W", "4a", 0, 0, 0], ["Cr", "8c", 0.25, 0.25, 0.25], ["Al", "4b", 0.5, 0.5, 0.5]]}}, "values": {"formation_energy_eV_per_atom": -0.062, "energy_above_hull_meV_per_atom": 62, "cohesive_energy_eV_per_atom": 4.7, "band_gap_eV": 0.0, "states_at_fermi_level_per_eV_per_atom": 0.09, "unenhanced_sommerfeld_coefficient_mJ_per_K2_per_mol_of_atoms": 0.21, "density_g_per_cm3": 9.57, "volume_Å3_per_atom": 13.65, "magnetic_order": "ferrimagnetic", "kind_of_order_is_decided_in_this_method": true, "net_moment_μB_per_formula_unit": 3.0, "formation_energy_with_spin_orbit_eV_per_atom": -0.051, "band_gap_with_spin_orbit_eV": 0.0, "states_at_fermi_level_with_spin_orbit_per_eV_per_atom": 0.09, "dimensions_of_bonding": 3, "is_polar": false, "nearest_neighbours_Å": {"Cr–Al": 2.61, "W–Cr": 2.61}, "neighbours": {"W": "8 Cr at 2.61 Å and 6 Al at 3.01 Å", "Cr": "4 W at 2.61 Å, 4 Al at 2.61 Å and 6 Cr at 3.01 Å", "Al": "8 Cr at 2.61 Å and 6 W at 3.01 Å"}, "lowest_mixture_of_other_formulas": [{"formula": "Cr4Al", "space_group": "I4/m", "share_of_atoms": 0.417, "formation_energy_eV_per_atom": -0.113, "structure_is_from": "Alexandria"}, {"formula": "CrAl", "space_group": "Pm-3m", "share_of_atoms": 0.333, "formation_energy_eV_per_atom": -0.232, "structure_is_by_analogy": true}, {"formula": "W", "share_of_atoms": 0.25}], "energy_above_that_mixture_meV_per_atom": 62}, "notes_on_the_results": {"notes": ["The relaxed crystal is itself among the listed phases, one built by analogy with a form of Mn₂WAl.", "Its electrons could fill whole bands, but these overlap the next by at least 0.78 eV."]}, "run_times": {"relaxation_and_ground_state": ["The learned potential PET-OMat, first guess at the structure, which DFT may not use (4 atoms): 13 s on 4 vCPUs (AMD EPYC).", "Our DFT code, r²SCAN single point, 2 runs (4 atoms, spin-polarised): 6 s (6×6×6 k-mesh) and 11 s (8×8×8 k-mesh, light settings) on 4 vCPUs (AMD EPYC).", "Our DFT code, r²SCAN relaxation (4 atoms, 9×9×9 k-mesh, spin-polarised, 5 steps): 11 s on 4 vCPUs (AMD EPYC).", "Our DFT code, r²SCAN relaxation (4 atoms, 16×16×16 k-mesh, spin-polarised, 5 steps): 11 s on 16 vCPUs (AMD EPYC).", "Our DFT code, r²SCAN single point, 14 runs: from 5 s (4 atoms, 8×8×8 k-mesh, light settings) to 41 s (8 atoms, 864 k-points, spin-polarised) on 4 vCPUs (AMD EPYC), summing to 3.0 min.", "Our DFT code, r²SCAN relaxation (8 atoms, 392 k-points, spin-polarised, 4 steps): 23 s on 16 vCPUs (AMD EPYC).", "Our DFT code, r²SCAN single point with band energies, 2 runs (4 atoms, 16×16×16 k-mesh, spin-polarised): 13 s (bands at 5 k-points) and 15 s (bands at 145 k-points) on 4 vCPUs (AMD EPYC).", "Our DFT code, r²SCAN single point with density of states (4 atoms, 14×14×14 k-mesh, spin-polarised): 16 s on 4 vCPUs (AMD EPYC).", "Our DFT code, r²SCAN+SOC single point with density of states (4 atoms, 14×14×14 k-mesh): 19 s on 16 vCPUs (AMD EPYC).", "Together these used 32 vCPU-minutes."]}}